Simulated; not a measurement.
{"formula": "CaFe4Al8", "space_group": "I4/mmm", "property": "shifts of the vibrations at Γ with pressure", "method": {"name": "harmonic modes at Γ, from force constants by displacements in r²SCAN, in cells with 2% less and more volume, with the shape and atoms relaxed, in the same magnetic order", "program": "The DFT code, with our own scripts for the modes and their slopes", "known_error": "In our only test on a metal, Sb, the slope was nearly twice the measured one, while in 14 insulators without moments, half of 62 measured slopes, all under 10 cm⁻¹ per GPa, were met within 0.4."}, "notes": ["A Grüneisen parameter is −d ln ν/d ln V, and a slope is that times the frequency over the bulk modulus, both at zero pressure and 0 K.", "In our tests, two codes' Grüneisen parameters differed by up to 0.15 for lines above 170 cm⁻¹, and mostly by up to 0.4 for those from 90 to 150, and none under 90 was compared. For a line near 90 cm⁻¹ that pressure softens fast, they were −5.9 and −4.4.", "In our tests on 20 non-magnetic metals in r²SCAN, 1.5 times the k-points along each axis changed the highest line's Grüneisen parameter by 3% or less in 18, and by 10 and 14% in the other two.", "The k-points can move a metal's low modes far: in our tests a denser mesh raised one by half in one metal, and made a large imaginary one real in another.", "The remaining notes are on the crystal's structure and ground state.", "r²SCAN can give a metal moments that are too large, or that the real one lacks, and can choose the wrong order."], "caution": "Some of these results are doubtful; see the notes after them.", "values": {"highest_mode_slope_cm-1_per_GPa": 6.0, "highest_mode_gruneisen_parameter": 1.58, "least_gruneisen_parameter_of_modes_from_50_cm-1": 0.36, "modes": [{"frequency_cm-1": 160, "symmetry": "B1u", "allowed_in": "neither Raman nor infrared", "gruneisen_parameter": 1.0, "slope_cm-1_per_GPa": 1.6, "kinetic_energy_and_motion": "Fe 100%"}, {"frequency_cm-1": 175, "symmetry": "Eg", "allowed_in": "Raman", "gruneisen_parameter": 1.29, "slope_cm-1_per_GPa": 2.2, "kinetic_energy_and_motion": "Al 100%"}, {"frequency_cm-1": 178, "symmetry": "Eu", "allowed_in": "infrared", "gruneisen_parameter": 1.28, "slope_cm-1_per_GPa": 2.3, "kinetic_energy_and_motion": "Ca 43%, Al 34%, Fe 22%"}, {"frequency_cm-1": 180, "symmetry": "B2u", "allowed_in": "neither Raman nor infrared", "gruneisen_parameter": 1.27, "slope_cm-1_per_GPa": 2.3, "kinetic_energy_and_motion": "Al 100%"}, {"frequency_cm-1": 181, "symmetry": "B1u", "allowed_in": "neither Raman nor infrared", "gruneisen_parameter": 0.36, "slope_cm-1_per_GPa": 0.7, "kinetic_energy_and_motion": "Fe 100%"}, {"frequency_cm-1": 185, "symmetry": "A1u", "allowed_in": "neither Raman nor infrared", "gruneisen_parameter": 1.72, "slope_cm-1_per_GPa": 3.2, "kinetic_energy_and_motion": "Fe 100%"}, {"frequency_cm-1": 188, "symmetry": "A2u", "allowed_in": "infrared", "gruneisen_parameter": 1.42, "slope_cm-1_per_GPa": 2.7, "kinetic_energy_and_motion": "Ca 57%, Fe 37%"}, {"frequency_cm-1": 200, "symmetry": "B1g", "allowed_in": "Raman", "gruneisen_parameter": 0.96, "slope_cm-1_per_GPa": 1.9, "kinetic_energy_and_motion": "Al 100%"}, {"frequency_cm-1": 216, "symmetry": "Eu", "allowed_in": "infrared", "gruneisen_parameter": 1.2, "slope_cm-1_per_GPa": 2.6, "kinetic_energy_and_motion": "Fe 94%"}, {"frequency_cm-1": 220, "symmetry": "A2u", "allowed_in": "infrared", "gruneisen_parameter": 1.43, "slope_cm-1_per_GPa": 3.1, "kinetic_energy_and_motion": "Al 47%, Ca 28%, Fe 25%"}, {"frequency_cm-1": 233, "symmetry": "Eu", "allowed_in": "infrared", "gruneisen_parameter": 1.68, "slope_cm-1_per_GPa": 3.9, "kinetic_energy_and_motion": "Al 80%, Fe 20%"}, {"frequency_cm-1": 237, "symmetry": "B2u", "allowed_in": "neither Raman nor infrared", "gruneisen_parameter": 0.81, "slope_cm-1_per_GPa": 1.9, "kinetic_energy_and_motion": "Fe 96%"}, {"frequency_cm-1": 237, "symmetry": "B2g", "allowed_in": "Raman", "gruneisen_parameter": 3.44, "slope_cm-1_per_GPa": 8.1, "kinetic_energy_and_motion": "Al 100%"}, {"frequency_cm-1": 255, "symmetry": "Eu", "allowed_in": "infrared", "gruneisen_parameter": 1.23, "slope_cm-1_per_GPa": 3.1, "kinetic_energy_and_motion": "Fe 76%, Al 21%"}, {"frequency_cm-1": 256, "symmetry": "A2u", "allowed_in": "infrared", "gruneisen_parameter": 1.3, "slope_cm-1_per_GPa": 3.3, "kinetic_energy_and_motion": "Fe 88%"}, {"frequency_cm-1": 263, "symmetry": "A2g", "allowed_in": "neither Raman nor infrared", "gruneisen_parameter": 1.51, "slope_cm-1_per_GPa": 4.0, "kinetic_energy_and_motion": "Al 100%"}, {"frequency_cm-1": 268, "symmetry": "A1g", "allowed_in": "Raman", "gruneisen_parameter": 1.39, "slope_cm-1_per_GPa": 3.7, "kinetic_energy_and_motion": "Al 100%"}, {"frequency_cm-1": 292, "symmetry": "Eu", "allowed_in": "infrared", "gruneisen_parameter": 1.27, "slope_cm-1_per_GPa": 3.7, "kinetic_energy_and_motion": "Al 54%, Ca 41%"}, {"frequency_cm-1": 301, "symmetry": "B1g", "allowed_in": "Raman", "gruneisen_parameter": 1.17, "slope_cm-1_per_GPa": 3.5, "kinetic_energy_and_motion": "Al 100%"}, {"frequency_cm-1": 306, "symmetry": "A1g", "allowed_in": "Raman", "gruneisen_parameter": 1.46, "slope_cm-1_per_GPa": 4.5, "kinetic_energy_and_motion": "Al 100%"}, {"frequency_cm-1": 317, "symmetry": "A2g", "allowed_in": "neither Raman nor infrared", "gruneisen_parameter": 1.43, "slope_cm-1_per_GPa": 4.5, "kinetic_energy_and_motion": "Al 100%"}, {"frequency_cm-1": 323, "symmetry": "B2g", "allowed_in": "Raman", "gruneisen_parameter": 2.34, "slope_cm-1_per_GPa": 7.5, "kinetic_energy_and_motion": "Al 100%"}, {"frequency_cm-1": 329, "symmetry": "Eu", "allowed_in": "infrared", "gruneisen_parameter": 1.53, "slope_cm-1_per_GPa": 5.0, "kinetic_energy_and_motion": "Al 82%, Fe 17%"}, {"frequency_cm-1": 339, "symmetry": "Eg", "allowed_in": "Raman", "gruneisen_parameter": 1.33, "slope_cm-1_per_GPa": 4.5, "kinetic_energy_and_motion": "Al 100%"}, {"frequency_cm-1": 350, "symmetry": "B2u", "allowed_in": "neither Raman nor infrared", "gruneisen_parameter": 1.37, "slope_cm-1_per_GPa": 4.8, "kinetic_energy_and_motion": "Al 96%"}, {"frequency_cm-1": 352, "symmetry": "A2u", "allowed_in": "infrared", "gruneisen_parameter": 1.36, "slope_cm-1_per_GPa": 4.8, "kinetic_energy_and_motion": "Al 92%"}, {"frequency_cm-1": 378, "symmetry": "Eu", "allowed_in": "infrared", "gruneisen_parameter": 1.58, "slope_cm-1_per_GPa": 6.0, "kinetic_energy_and_motion": "Al 80%, Fe 20%"}], "bulk_modulus_GPa": 100, "percent_change_of_axes_for_1_percent_of_volume": {"a": 0.34, "c": 0.32}}, "structure": {"cell": {"a": 8.757, "c": 5.032}, "sites": [["Ca", "2a", 0, 0, 0], ["Fe", "8f", 0.25, 0.25, 0.25], ["Al", "8i", 0.3392, 0, 0], ["Al", "8j", 0.2735, 0.5, 0]], "relaxed_in": "r²SCAN", "starting_structure": "a calculated one from the Materials Project"}, "ground_state": {"method": "r²SCAN", "program": "dft", "energy_above_hull_meV_per_atom": 0, "magnetic_order": "ferromagnetic"}, "notes_on_the_results": {"notes": ["If it's really a metal, free electrons largely hide the infrared lines.", "A separate calculation of its harmonic spectrum, by frozen waves, found no imaginary mode at its own wavevectors."]}, "run_times": {"this_property": ["r²SCAN relaxation in a fixed cell, 5 runs (13 atoms, 500 k-points, spin-polarised): from 15 s (2 steps) to 21 s (3 steps) on 16 vCPUs (AMD EPYC), summing to 94 s.", "r²SCAN finite-difference Γ-point phonons with their ground state, 3 runs (13 atoms, 500 k-points, spin-polarised): 6.4 to 8.1 min each on 16 vCPUs (AMD EPYC), summing to 21 min.", "Together these used 6.0 vCPU-hours."]}}